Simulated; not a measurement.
{"formula": "Rb3B6O10Br", "space_group": "R3m", "property": "refractive index and optical absorption", "method": {"name": "r²SCAN by independent particles, moved to HSE06's gap, without excitons, local fields, phonons or spin–orbit coupling", "program": "dft", "known_error": "In our tests on 54 crystals with direct gaps over 1.2 eV, it missed the refractive index measured below the gap by 3% on average, while Abbe numbers were about a quarter too high, and absorption near the edge was often only half the measured."}, "notes": ["The onsets share the error of HSE06's gap. In our tests on 19 crystals other than halides to which it gave over 6 eV, HSE06 missed the measured gap, mostly an edge of absorption, by 0.65 eV on average, and was usually too narrow.", "The remaining notes are on the crystal's structure and ground state.", "The gap in r²SCAN is typically 20 to 30% too narrow, by our tests."], "caution": "Some of these results are doubtful; see the notes after them.", "structure": {"cell": {"a": 10.294, "c": 9.058}, "sites": [["Rb", "9b", 0.1522, 0.8478, 0], ["B", "9b", 0.1468, 0.8532, 0.5546], ["B", "9b", 0.2461, 0.7539, 0.3405], ["O", "3a", 0, 0, 0.6777], ["O", "9b", 0.217, 0.783, 0.4909], ["O", "18c", 0.105, 0.438, 0.2606], ["Br", "3a", 0, 0, 0.2284]], "relaxed_in": "r²SCAN", "starting_structure": "a guess, made by putting other elements into another crystal's structure, and relaxing or resizing it with learned potentials"}, "values": {"refractive_index_at_long_wavelengths": 1.61, "electronic_permittivity": 2.58, "refractive_index_at_589_nm": 1.62, "refractive_index_at_589_nm_by_polarisation": {"across c": 1.63, "along c": 1.6}, "birefringence_at_long_wavelengths": 0.037, "birefringence_at_589_nm": 0.039, "abbe_number": 65, "onset_of_direct_absorption_at_1_per_μm_eV": 6.6, "onset_above_band_gap_eV": 0.04, "onset_of_direct_absorption_at_10_per_μm_eV": 7.56, "direct_absorption_at_589_nm_per_μm": 0, "efficiency_of_an_ideal_solar_cell_0.5_μm_thick_by_direct_absorption_percent": 0.0}, "ground_state": {"method": "r²SCAN", "program": "dft", "energy_above_hull_meV_per_atom": 4, "magnetic_order": "none"}, "notes_on_the_results": {"notes": ["Every transition is moved up by 0.72 eV, which makes the least direct gap 6.57 eV, as in HSE06. That is also its band gap, to within 0.02 eV.", "The transition across r²SCAN's least direct gap, at Γ, is allowed: its Kane energy 2|p|²/m is 3.69 eV, as a mean over polarisations (3.8 across c and 3.5 along c). That is summed over the 3 transitions within about 0.03 eV of the lowest.", "The polarisations' onsets lie close together: their spread, from where one reaches 1 per μm to where all do, is 0.01 eV.", "Up to 14 eV, the mean ε₂, smoothed by 0.1 eV, has peaks of 1.7 at 8.4 eV, 1.7 at 9.0 eV, 2.3 at 9.9 eV and 2.5 at 11.9 eV.", "Spin–orbit coupling, which is left out, narrows the least direct gap by 0.15 eV, and may move the onsets by as much."]}, "run_times": {"this_property": ["HSE06 single point with band energies (20 atoms, 3×3×3 k-mesh, bands at 4 k-points): 32 s on 16 vCPUs (Intel Xeon).", "r²SCAN single point with independent-particle optics (20 atoms, 80 k-points, 120 bands, k·p interpolation between the k-points): 70 s on 4 vCPUs (Intel Xeon).", "r²SCAN single point with independent-particle optics (20 atoms, 80 k-points, 1 k-point for the optics, 42 empty bands): 35 s on 4 vCPUs (Intel Xeon).", "Together these used 16 vCPU-minutes."]}}